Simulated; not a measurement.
{"title": "On LaCl₃(10-10), one La atom takes 3 Br in exchange for the surface's halide", "sort": "ligand exchange", "process": "A model of a step in thermal atomic layer etching. Materials and reagents are varied systematically, so this pair needn't be a known or workable etch.", "surface": "LaCl₃(10-10). The reacting atom is one of the top La atoms, chosen for its low coordination. It starts with 8 Cl as neighbours, of which no Cl is terminal.", "notation": "Each energy is that of its equation's right side less the left, so it's negative where energy is released. What isn't in square brackets is a gas.", "series": [{"series": "On LaCl₃(10-10), one La atom takes 3 of an anionic ligand in exchange for the surface's halide", "what_changes": "the ligand", "here": "Br"}, {"series": "On LaCl₃(10-10), one La atom takes one Br after another", "what_changes": "their number", "here": 3}, {"series": "On chlorides, heavier halides and chlorinated surfaces, a metal atom takes as many Br as its valence", "what_changes": "the surface", "here": "LaCl₃(10-10)"}], "method": {"slab": "The slab was cut from the crystal, at r²SCAN+rVV10's lattice, as a stoichiometric and nonpolar one whose ending the learned potential PET-MAD chose. Both its sides were relaxed in r²SCAN+rVV10 before its lowest atoms were held. For this record DFT relaxed all but the 24 held atoms of the slab's 96 (La₂₄Cl₇₂), in a periodic cell of 14.92 by 15.09 Å at 60° (1.96 nm²) that is 32.5 Å high.", "dft": "Plane-wave PAW DFT in our DFT code, with a cutoff of 570 eV (around which the plane waves fade out), the Γ point alone, Gaussian smearing of 0.02 eV and a dipole correction. Each gas is one molecule in a box, at the same cutoff. Structures were converged on r²SCAN+rVV10's own forces, to 0.03 eV/Å unless a doubt says otherwise, by our optimiser, in which a learned potential only chooses the next point. Each energy is then a single point with a search for lower electronic states, magnetic ones included. The values in HSE06-D3(BJ), rev-vdW-DF2, RPBE and ωB97M-V are such single points on r²SCAN+rVV10's structures, and not those methods' own minima or saddles. RPBE has no dispersion term, so can put a state that dispersion binds, as it does a large adsorbed molecule, far too high.", "search": "Each changed surface was searched with the potential PET-MAD-S 1.6, learned from r²SCAN without spin, with D3(BJ) added, in 432 to 480 relaxations from random starts, short hot dynamics, ligands placed anew and hops of anions. Only forms in which every ligand is whole and bonded to the reacting atom, and no other metal atom has moved by over 1.6 Å, were counted. Those counts include a deeper search, from new starts and with more moves of anions, for the surface with 2 Br on its La atom and 2 Cl fewer, the surface with 3 Br on its La atom and 3 Cl fewer and the surface without its La atom and 3 Cl. The vacancy was also searched without the limit on moves, which gained 0.1 eV at most. Molecules' shapes and spins were searched with the learned potential OrbMol-v2. DFT relaxed the lowest one or few of each, and its own lowest is given. A lower form may exist.", "crystal": "The bulk crystal is LaCl₃ in the space group P6_3/m, relaxed in r²SCAN+rVV10, with a 4×4×5 mesh of k-points."}, "known_errors": ["This sort missed our check against the temperatures at which chlorosilanes and TiCl₄ begin to etch fluoride powders, which tests only an order. Over 17 cases, the energy of an atom's whole removal from one flat face in r²SCAN+rVV10 put 28 of 38 like pairs (74%) in the measured order, where the mark was 75% and chance gives 50%. Those cases rest on seven slabs, and no other ligand or sort of surface was tested.", "A search with twice the effort and another seed led DFT to a form of one of the changed surfaces over 0.1 eV lower in 11 of 46 repeated cases (by up to 1.33 eV). Those repeats were made without any deeper search. On halides, slabs with 1.5 to 2.1 times the atoms changed 12 cases' energies by 0.076 eV on average (2.1% of their mean size), and by at most 0.22. VASP, on the same structures and where it found the same total moments, changed 26 cases' energies by 0.035 eV on average (1.3% of their mean size), and by at most 0.18. A finer k-mesh changed 24 cases' energies by 0.007 eV on average (0.2% of their mean size), and by at most 0.08.", "With two or more ligands on the atom, one search alone can miss a far lower form. ", "Molecules and crystals passed our check of the changes between like cases, against measured or tabulated enthalpies, which include the vibrations that these energies lack. r²SCAN+rVV10's mean errors, with their shares of the enthalpies' mean size, were 0.17 eV (5%) for 19 sublimations of halides, 0.10 eV (9%) for 13 gaseous dimers and adducts, 0.31 eV (33%) for 9 gas reactions that each exchange two to four F for Cl (half of it from InF₃ alone) and 0.33 eV (35%) for 4 reactions that form gaseous acetylacetonates. In the first two groups its values mostly lie above the enthalpies. On r²SCAN+rVV10's structures the four shares were 4, 8, 50 and 52% in HSE06-D3(BJ); 11, 10, 39 and 46% in rev-vdW-DF2; 43, 42, 41 and 53% in RPBE; 4, 5, 35 and 24% in ωB97M-V.", "Energies are electronic ones, extrapolated to no smearing, with no zero-point, thermal or entropy terms and no spin–orbit coupling. They hold for this slab and coverage, and the slab's size wasn't varied for this case.", "These are differences between minima. No barrier was calculated, nor any decomposition of the ligands, and each gas is the one written molecule, though some would condense or form larger ones."], "values": [{"quantity": "energy to take up the last ligand from its acid", "definition": "[the surface with 2 Br on its La atom and 2 Cl fewer] + HBr → [the surface with 3 Br on its La atom and 3 Cl fewer] + HCl", "eV": {"r²SCAN+rVV10": -0.02, "HSE06-D3(BJ)": -0.1, "rev-vdW-DF2": 0.0, "RPBE": 0.05, "ωB97M-V": -0.03}, "agreement": "The 4 methods with dispersion span 0.10 eV."}, {"quantity": "energy for the atom to leave with its ligands", "definition": "[the surface with 3 Br on its La atom and 3 Cl fewer] → [the surface without its La atom and 3 Cl] + LaBr₃", "eV": {"r²SCAN+rVV10": 4.95, "HSE06-D3(BJ)": 5.26, "rev-vdW-DF2": 4.53, "RPBE": 2.12, "ωB97M-V": 5.48}, "agreement": "The 4 methods with dispersion agree on the sign, and span 0.95 eV, or 19% of r²SCAN+rVV10's value. RPBE, without dispersion, has the same sign as r²SCAN+rVV10."}, {"quantity": "energy for the atom to leave as its plain halide", "definition": "[the starting surface] → [the surface without its La atom and 3 Cl] + LaCl₃", "eV": {"r²SCAN+rVV10": 4.93, "HSE06-D3(BJ)": 5.1, "rev-vdW-DF2": 4.51, "RPBE": 2.21, "ωB97M-V": 5.44}, "agreement": "The 4 methods with dispersion agree on the sign, and span 0.93 eV, or 19% of r²SCAN+rVV10's value. RPBE, without dispersion, has the same sign as r²SCAN+rVV10."}, {"quantity": "energy of the whole removal from this site", "definition": "[the starting surface] + 3 HBr → [the surface without its La atom and 3 Cl] + LaBr₃ + 3 HCl", "eV": {"r²SCAN+rVV10": 4.75, "HSE06-D3(BJ)": 4.88, "rev-vdW-DF2": 4.39, "RPBE": 2.08, "ωB97M-V": 5.28}, "agreement": "The 4 methods with dispersion agree on the sign, and span 0.89 eV, or 19% of r²SCAN+rVV10's value. RPBE, without dispersion, has the same sign as r²SCAN+rVV10."}, {"quantity": "energy of the whole removal from the bulk crystal", "definition": "[one La atom's share of the bulk crystal] + 3 HBr → LaBr₃ + 3 HCl", "eV": {"r²SCAN+rVV10": 3.31, "HSE06-D3(BJ)": 3.43, "rev-vdW-DF2": 3.07, "RPBE": 1.37, "ωB97M-V": 3.63}, "agreement": "The 4 methods with dispersion agree on the sign, and span 0.56 eV, or 17% of r²SCAN+rVV10's value. RPBE, without dispersion, has the same sign as r²SCAN+rVV10."}], "states": {"about": "All of these are r²SCAN+rVV10's, unless a key names another method. An atom's number is its place in the cell, and a bonded neighbour is any atom within about 1.3 times the sum of the covalent radii. A slab's gap and edges are those of the whole thin slab at its k-points, surface states and underside included, so they aren't the material's own. Where a molecule has no bound empty level, its LUMO is a state of its box. The dipole is the whole cell's, and is positive where its positive end is on top. Numbers differ from state to state. Positions are those of the reacting atom, its ligands and their bonded neighbours, or of the atoms around a vacancy, with the vacuum along +z.", "each": [{"state": "the starting surface", "formula": "La₂₄Cl₇₂", "bonded_neighbours_Å": {"La22": "8 Cl at 2.87 to 3.00"}, "bonds_that_tie_it_to_the_surface_Å": {"La22": [2.87, 2.87, 2.89, 2.93, 2.95, 2.95, 3.0, 3.0]}, "bader_charges_e": {"La22": 2.14}, "gap_eV": {"r²SCAN+rVV10": 4.34, "HSE06-D3(BJ)": 5.71}, "band_edges_from_the_vacuum_eV": {"r²SCAN+rVV10": {"highest_filled": -8.01, "lowest_empty": -3.68}, "HSE06-D3(BJ)": {"highest_filled": -8.57, "lowest_empty": -2.87}}, "dipole_e_Å": -0.01, "positions_Å": "La22 11.19 1.09 16.20; Cl56 10.42 -1.09 14.37; Cl57 13.23 -1.09 16.48; Cl65 12.98 1.09 13.88; Cl75 10.42 3.28 14.37; Cl76 13.23 3.28 16.48; Cl77 8.31 1.09 15.90; Cl85 10.32 -1.09 17.85; Cl89 10.31 3.28 17.85"}, {"state": "the surface with 2 Br on its La atom and 2 Cl fewer", "formula": "La₂₄Br₂Cl₇₀", "other_starts_relaxed_by_dft_lie_higher_by_eV": [0.07, 0.15, 0.2], "bonded_neighbours_Å": {"La22": "Cl77 2.90, Cl65 2.94, Cl56 2.95, Cl75 2.95, Cl57 2.99, Cl76 2.99, Br96 3.02, Br95 3.03"}, "bonds_that_tie_it_to_the_surface_Å": {"La22": [2.9, 2.94, 2.95, 2.95, 2.99, 2.99]}, "ligands'_bonds_to_metal_atoms_Å": ["Br: Br95–La20 3.02, Br95–La22 3.03", "Br: Br96–La14 3.02, Br96–La22 3.02"], "rise_from_its_starting_place_Å": 0.01, "bader_charges_e": {"La22": 2.11, "Br95": -0.67, "Br96": -0.67, "sum over the ligands": -1.33}, "gap_eV": {"r²SCAN+rVV10": 3.98, "HSE06-D3(BJ)": 5.29}, "dipole_e_Å": -0.05}, {"state": "the surface with 3 Br on its La atom and 3 Cl fewer", "formula": "La₂₄Br₃Cl₆₉", "other_starts_relaxed_by_dft_lie_higher_by_eV": [0.08, 0.13, 0.13], "bonded_neighbours_Å": {"La22": "Cl76 2.89, Cl74 2.94, Cl56 2.95, Cl64 2.95, Cl75 3.00, Br96 3.01, Br95 3.04, Br94 3.11"}, "bonds_that_tie_it_to_the_surface_Å": {"La22": [2.89, 2.94, 2.95, 2.95, 3.0]}, "ligands'_bonds_to_metal_atoms_Å": ["Br: Br94–La14 3.13, Br94–La17 3.11, Br94–La22 3.11", "Br: Br95–La14 3.04, Br95–La22 3.04", "Br: Br96–La20 3.03, Br96–La22 3.01"], "rise_from_its_starting_place_Å": 0.04, "bader_charges_e": {"La22": 2.1, "Br94": -0.67, "Br95": -0.67, "Br96": -0.67, "sum over the ligands": -2.01}, "gap_eV": {"r²SCAN+rVV10": 3.8, "HSE06-D3(BJ)": 5.09}, "band_edges_from_the_vacuum_eV": {"r²SCAN+rVV10": {"highest_filled": -7.53, "lowest_empty": -3.73}, "HSE06-D3(BJ)": {"highest_filled": -8.01, "lowest_empty": -2.93}}, "dipole_e_Å": -0.07, "positions_Å": "La14 11.15 -3.33 16.24; La17 14.97 -1.09 14.09; La20 11.19 5.50 16.21; La22 11.16 1.11 16.25; Cl56 10.42 -1.10 14.43; Cl64 12.98 1.07 13.92; Cl74 10.42 3.29 14.41; Cl75 13.20 3.29 16.48; Cl76 8.29 1.11 15.89; Br94 13.31 -1.10 16.71; Br95 10.15 -1.11 18.06; Br96 10.24 3.32 18.08"}, {"state": "HBr", "formula": "HBr", "bonded_neighbours_Å": {"H1": "Br2 1.42"}, "bader_charges_e": {"H1": 0.13, "Br2": -0.13}}, {"state": "HCl", "formula": "HCl", "bonded_neighbours_Å": {"H1": "Cl2 1.28"}, "bader_charges_e": {"H1": 0.29, "Cl2": -0.29}}, {"state": "the surface without its La atom and 3 Cl", "formula": "La₂₃Cl₆₉", "other_starts_relaxed_by_dft_lie_higher_by_eV": [0.01, 0.19, 0.56], "bonded_neighbours_Å": {"Cl55": "La13 2.77, La14 2.88", "Cl73": "La21 2.77, La20 2.88", "Cl63": "La17 2.80, La16 2.80", "Cl85": "La20 2.76, La16 2.98", "Cl81": "La14 2.76, La17 2.98", "La14": "Cl81 2.76, Cl54 2.85, Cl55 2.88, Cl59 2.89, Cl82 2.90, Cl56 2.90, Cl76 2.94", "La20": "Cl85 2.76, Cl61 2.85, Cl73 2.88, Cl84 2.89, Cl68 2.89, Cl70 2.90, Cl69 2.93", "La16": "9 Cl at 2.80 to 3.09"}, "gap_eV": {"r²SCAN+rVV10": 4.16, "HSE06-D3(BJ)": 5.48}, "dipole_e_Å": 0.16, "positions_Å": "La14 18.58 9.74 15.98; La16 22.20 16.32 14.21; La20 18.58 18.67 15.98; Cl55 17.50 12.23 15.02; Cl63 20.38 14.20 14.05; Cl73 17.50 16.18 15.02; Cl81 20.50 11.62 16.61; Cl85 20.50 16.79 16.61"}, {"state": "LaBr₃", "formula": "LaBr₃", "bonded_neighbours_Å": {"La1": "Br4 2.73, Br3 2.73, Br2 2.73"}, "bader_charges_e": {"La1": 1.98, "Br2": -0.66, "Br3": -0.66, "Br4": -0.66}, "homo_lumo_gap_eV": {"r²SCAN+rVV10": 4.27, "HSE06-D3(BJ)": 4.94}, "positions_Å": "La1 8.39 8.43 8.43; Br2 6.13 8.00 6.96; Br3 9.91 6.24 9.02; Br4 9.73 10.76 7.95"}, {"state": "LaCl₃", "formula": "LaCl₃", "bonded_neighbours_Å": {"La1": "Cl3 2.58, Cl4 2.58, Cl2 2.58"}, "bader_charges_e": {"La1": 2.07, "Cl4": -0.69}}]}, "run_times": ["r²SCAN+rVV10 relaxation in our DFT code, with the learned potential PET-MAD choosing the steps, 17 runs (92 to 96 atoms): 38 to 153 s each on 16 vCPUs (AMD EPYC, Intel Xeon).", "r²SCAN+rVV10 single point in our DFT code, with a search for lower electronic states, 17 runs (92 to 96 atoms): 76 to 258 s each on 16 vCPUs (AMD EPYC, AMD EPYC 9755, Intel Xeon).", "search for low forms with the learned potential PET-MAD and D3(BJ), 9 runs (92 to 96 atoms): 480 to 2,035 s each on 16 vCPUs (AMD EPYC, Intel Xeon).", "search for low forms with the learned potential PET-MAD and D3(BJ) (96 atoms): 1,406 s on 32 vCPUs (AMD EPYC).", "rev-vdW-DF2 single point in our DFT code, with a search for lower electronic states, 5 runs (92 to 96 atoms): 58 to 135 s each on 16 vCPUs (AMD EPYC, Intel Xeon).", "RPBE single point in our DFT code, with a search for lower electronic states, 5 runs (92 to 96 atoms): 40 to 84 s each on 16 vCPUs (AMD EPYC, Intel Xeon).", "HSE06-D3(BJ) single point in our DFT code, with a search for lower electronic states, 3 runs (92 to 96 atoms): 18 to 22 s each on one H200.", "ωB97M-V single point in our DFT code, with a search for lower electronic states, 3 runs (96 atoms): 46 to 47 s each on one H100.", "HSE06-D3(BJ) single point in our DFT code, with a search for lower electronic states, 2 runs (96 atoms): 21 s each on one H100.", "search for a molecule's low forms with the learned potential OrbMol-v2, 4 runs (2 to 4 atoms): 9 to 12 s each on 8 vCPUs (AMD EPYC).", "r²SCAN+rVV10 relaxation of a molecule in our DFT code, with the learned potential OrbMol-v2 choosing the steps, 4 runs (2 to 4 atoms): 13 to 17 s each on 16 vCPUs (AMD EPYC).", "r²SCAN+rVV10 single point of a molecule in our DFT code, with a search for lower electronic states, 4 runs (2 to 4 atoms): 36 to 38 s each on 8 vCPUs (AMD EPYC).", "rev-vdW-DF2 single point of a molecule in our DFT code, with a search for lower electronic states, 4 runs (2 to 4 atoms): 19 to 27 s each on 8 vCPUs (AMD EPYC).", "RPBE single point of a molecule in our DFT code, with a search for lower electronic states, 4 runs (2 to 4 atoms): 9 to 13 s each on 8 vCPUs (AMD EPYC).", "HSE06-D3(BJ) single point of a molecule in our DFT code, with a search for lower electronic states, 3 runs (2 to 4 atoms): 17 to 31 s each on 8 vCPUs (AMD EPYC).", "ωB97M-V single point of a molecule in our DFT code, with a search for lower electronic states, 3 runs (2 to 4 atoms): 59 to 78 s each on 8 vCPUs (AMD EPYC).", "ωB97M-V single point in our DFT code, with a search for lower electronic states, 2 runs (92 atoms): 45 to 48 s each on one H200.", "HSE06-D3(BJ) single point of a molecule in our DFT code, with a search for lower electronic states (4 atoms): 12 s on one H200.", "ωB97M-V single point of a molecule in our DFT code, with a search for lower electronic states (4 atoms): 15 s on one H200.", "r²SCAN+rVV10 single point of the bulk crystal in our DFT code, with a search for lower electronic states (8 atoms): 7 s on 16 vCPUs (AMD EPYC).", "rev-vdW-DF2 single point of the bulk crystal in our DFT code, with a search for lower electronic states (8 atoms): 5 s on 16 vCPUs (AMD EPYC).", "RPBE single point of the bulk crystal in our DFT code, with a search for lower electronic states (8 atoms): 5 s on 16 vCPUs (AMD EPYC).", "HSE06-D3(BJ) single point of the bulk crystal in our DFT code, with a search for lower electronic states (8 atoms): 97 s on 16 vCPUs (AMD EPYC).", "ωB97M-V single point of the bulk crystal in our DFT code, with a search for lower electronic states (8 atoms): 18 s on one H200."]}